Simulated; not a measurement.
{"formula": "LiMo6Cl13", "space_group": "P-1", "property": "orbital make-up of the electronic states", "method": {"name": "r²SCAN+U (U = 2.7 eV on Mo), with Löwdin's projections of the states", "program": "our DFT code", "known_error": "In our tests on eleven compounds of Cr to Ni, VASP's U, which acts on other orbitals than our DFT code's, gave the d states 1 to 9 points more of the valence edge, in one made the lowest empty state another band's, and moved the d states' centre up by up to 0.4 eV and the anion's p down by up to 0.6 in the five where those were compared, while another choice of orbitals often changes a share by 10 to 60% of itself."}, "notes": ["Our DFT code projects the states on free atoms' orbitals, made orthogonal by Löwdin's method, and our own script averages over energy, so counts and shares are approximate.", "A shell's centre is the mean energy of the middle 80% of its filled states, over all its element's atoms, and its marks are the means around their 10% and 90% points. Its count includes its share of the bonds, so a formally empty shell has one too.", "Energies are from the valence-band top, and states are counted down to −17 eV. A shell may have gaps between its marks, so its centre is a mean and needn't be a level. Weight in a distant band can pull a mark far out, and the centre too.", "The U lowers the filled states of the shell that it acts on and raises the empty ones, so these figures depend on its size.", "The shares of the highest filled and the lowest empty state are means over any states that are degenerate with them. Those within 0.3 eV can differ, since a flatter band nearby can outweigh that state.", "The rest of the states lies in shells that aren't named, such as most elements' outer s, or in no orbital, as between the atoms. Most metals' empty p shells aren't projected on, so their neighbours' counts and shares take in part of that weight.", "The remaining notes are on the crystal's structure and ground state.", "A U works against bonds between atoms of Mo or W, and favours moments in their place. There are such bonds in this crystal, whose energy above the hull may therefore be much too high, unless the competing phases have them too.", "In our tests on five chlorides and bromides, the gap in r²SCAN with a U was up to 1.5 eV too narrow."], "caution": "The crystal's structure or ground state is in some doubt; see the notes after the results.", "values": {"filled_shells": {"Mo 4d": {"electrons_per_atom": 4.9, "centre_eV": -2.02, "lower_mark_eV": -5.9, "upper_mark_eV": -0.1}, "Cl 3p": {"electrons_per_atom": 5.4, "centre_eV": -2.95, "lower_mark_eV": -5.0, "upper_mark_eV": -0.6}}, "shares_within_0.3_eV_of_the_valence_band_top_percent": {"Mo 4d": 57, "Cl 3p": 41, "the rest": 2}, "shares_within_0.3_eV_of_the_conduction_band_bottom_percent": {"Mo 4d": 89, "Cl 3p": 9, "the rest": 3}, "shares_of_the_highest_filled_state_percent": {"Mo 4d": 64, "Cl 3p": 34, "the rest": 2}, "shares_of_the_lowest_empty_state_percent": {"Mo 4d": 100}}, "structure": {"cell": {"a": 9.209, "b": 9.178, "c": 14.057, "alpha": 98.14, "beta": 108.66, "gamma": 102.86}, "sites": [["Li", "2i", 0.0842, 0.328, 0.262], ["Mo", "2i", 0.317, 0.0363, 0.4184], ["Mo", "2i", 0.3355, 0.4164, 0.0409], ["Mo", "2i", 0.3642, 0.5751, 0.9053], ["Mo", "2i", 0.3946, 0.7938, 0.4675], ["Mo", "2i", 0.4389, 0.0297, 0.6118], ["Mo", "2i", 0.4461, 0.3217, 0.9025], ["Cl", "2i", 0.0766, 0.0855, 0.3106], ["Cl", "2i", 0.121, 0.3088, 0.0989], ["Cl", "2i", 0.1598, 0.3195, 0.8548], ["Cl", "2i", 0.1646, 0.8652, 0.4996], ["Cl", "2i", 0.188, 0.6709, 0.7763], ["Cl", "2i", 0.2648, 0.6645, 0.0412], ["Cl", "2i", 0.2558, 0.5198, 0.4184], ["Cl", "2i", 0.2817, 0.8089, 0.2836], ["Cl", "2i", 0.3624, 0.2563, 0.5577], ["Cl", "2i", 0.3652, 0.0735, 0.7697], ["Cl", "2i", 0.4196, 0.175, 0.0356], ["Cl", "2i", 0.4861, 0.2049, 0.3455], ["Cl", "2i", 0.4778, 0.4822, 0.7776]], "relaxed_in": "r²SCAN+U (U = 2.7 eV on Mo)", "starting_structure": "a calculated one from the Materials Project"}, "ground_state": {"method": "r²SCAN+U", "program": "our DFT code", "energy_above_hull_meV_per_atom": 289, "magnetic_order": "none"}, "notes_on_the_results": {"notes": ["The remaining notes are on the crystal's structure and ground state.", "The crystal's relaxation moved far from the starting structure.", "The lowest calculated mixture of competing phases rests on the fitted energy of Mo, with which that metal's compounds are usually off by 0.1 eV for each of its atoms, and seldom by over 0.3. Alloys and other metal-rich compounds of Mo are left out in r²SCAN+U, and one of them might lower the mixture."]}, "run_times": {"this_property": ["Our DFT code, r²SCAN+U single point with density of states (40 atoms, 3×3×3 k-mesh, 245-point k-mesh for the density of states): 5.9 min on 16 vCPUs (AMD EPYC)."]}}